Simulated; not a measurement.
{"formula": "Hf3ZnO", "space_group": "Cmcm", "property": "relaxed structure and formation energy", "method": {"name": "r²SCAN", "program": "dft", "known_error": "On compounds other than oxides and halides in our tests, it missed measured formation enthalpies by 0.06 eV per atom and volumes by 1.6% on average. Its competing phases and elements may have used any of our builds. Put on one zero, their energies agreed within 0.13 meV per atom in nine of ten, but about one magnetic run in fifty ended in another state."}, "notes": ["A learned potential took the relaxation's first steps, and DFT finished it. No distortion of lower symmetry was looked for, except any that an order of spins or orbitals brings, so the crystal may be unstable against one.", "The values with spin–orbit coupling rest on a further run, with no atom moved. All the others leave it out.", "The hull is built from a list of measured and predicted phases of these elements, in the same method. Most of those were relaxed by a learned potential and then loosely by DFT, which in a few left the potential's cell as it was.", "In our tests the cohesive energies of 22 transition metals missed by 0.4 eV per atom on average, and a compound carries its elements' errors in proportion.", "The states at the Fermi level are averaged over about 0.1 eV.", "A label such as Hf1 counts that element's sites, in the structure's order.", "The formation energy is relative to hcp Hf, hcp Zn and O₂ molecules.", "Our list of phases has no other structure of this formula, so none was compared."], "structure": {"cell": {"a": 3.351, "b": 11.059, "c": 8.729}, "sites": [["Hf", "4c", 0, 0.0513, 0.25], ["Hf", "8f", 0, 0.3671, 0.0456], ["Zn", "4c", 0, 0.749, 0.25], ["O", "4a", 0, 0, 0]], "relaxed_in": "r²SCAN", "before_relaxation": {"source": "a calculated one from the Alexandria database", "space_group": "Cmcm", "cell": {"a": 3.367, "b": 11.101, "c": 8.808}, "sites": [["Hf", "4c", 0, 0.0488, 0.25], ["Hf", "8f", 0, 0.3682, 0.0446], ["Zn", "4c", 0, 0.749, 0.25], ["O", "4a", 0, 0, 0]]}}, "values": {"formation_energy_eV_per_atom": -1.229, "energy_above_hull_meV_per_atom": 40, "cohesive_energy_eV_per_atom": 5.91, "band_gap_eV": 0.0, "states_at_fermi_level_per_eV_per_atom": 0.51, "unenhanced_sommerfeld_coefficient_mJ_per_K2_per_mol_of_atoms": 1.2, "density_g_per_cm3": 12.67, "volume_Å3_per_atom": 16.17, "magnetic_order": "none", "formation_energy_with_spin_orbit_eV_per_atom": -1.227, "band_gap_with_spin_orbit_eV": 0.0, "states_at_fermi_level_with_spin_orbit_per_eV_per_atom": 0.52, "dimensions_of_bonding": 3, "is_polar": false, "nearest_neighbours_Å": {"Hf–O": 2.25, "Hf–Zn": 2.75}, "neighbours": {"Hf1": "2 O at 2.25 Å (151° apart), 3 Zn (2 at 2.75 and 1 at 3.34 Å) and 10 Hf (4 at 3.18, 4 at 3.21 and 2 at 3.35 Å)", "Hf2": "2 O at 2.26 Å (95° apart), 3 Zn (2 at 2.77 and 1 at 2.88 Å) and 10 Hf at 3.05 to 3.57 Å", "Zn": "9 Hf (8 at 2.75 to 2.88 and 1 at 3.34 Å) and 2 Zn at 3.35 Å", "O": "6 Hf (2 at 2.25 and 4 at 2.26 Å) [OHf₆ octahedron, angles 85 to 95°]"}, "lowest_mixture_of_other_formulas": [{"formula": "Hf2Zn", "space_group": "I4/mmm", "share_of_atoms": 0.6, "formation_energy_eV_per_atom": -0.202, "structure_is_from": "the Materials Project"}, {"formula": "HfO2", "space_group": "P2_1/c", "share_of_atoms": 0.273, "formation_energy_eV_per_atom": -3.802, "structure_is_from": "the Materials Project"}, {"formula": "Hf6O", "space_group": "P-31c", "share_of_atoms": 0.127, "formation_energy_eV_per_atom": -0.865, "structure_is_by_analogy": true}], "energy_above_that_mixture_meV_per_atom": 40}, "notes_on_the_results": {"notes": ["No lower state came from starting with parallel or opposed spins."]}, "run_times": {"relaxation_and_ground_state": ["The learned potential PET-MAD, first guess at the structure, which DFT may not use (10 atoms): 10 s on 4 vCPUs (AMD EPYC).", "r²SCAN single point, 10 runs: from 9 s (10 atoms, 192 k-points, light settings) to 45 s (10 atoms, 192 k-points, spin-polarised, light settings) on 4 vCPUs, summing to 4.1 min.", "r²SCAN single point, 2 runs (spin-polarised, light settings): 10 s (10 atoms, 192 k-points) and 26 s (20 atoms, 96 k-points) on 16 vCPUs.", "r²SCAN relaxation (10 atoms, 288 k-points, 5 steps): 17 s on 16 vCPUs (AMD EPYC).", "r²SCAN single point with band energies (10 atoms, 288 k-points, bands at 238 k-points): 28 s on 4 vCPUs (Intel Xeon 6975P-C).", "r²SCAN single point with density of states (10 atoms, 108 k-points, 864-point k-mesh for the density of states): 7 s on 16 vCPUs (AMD EPYC).", "r²SCAN+SOC single point with density of states (10 atoms, 108 k-points, 864-point k-mesh for the density of states): 31 s on 16 vCPUs (AMD EPYC).", "Together these used 43 vCPU-minutes."]}}